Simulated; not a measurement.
{"formula": "CsBiF4", "space_group": "Cmcm", "property": "orbital make-up of the electronic states", "method": {"name": "r²SCAN, with Löwdin's projections of the states", "program": "our DFT code", "known_error": "In our tests on 61 crystals, our DFT code and VASP agreed within 0.05 eV on a centre and 1 point on a share nine times in ten, but another choice of orbitals often changes a share by 10 to 60% of itself, and typically moves a centre by 0.1 eV, or by 0.3 for an early metal's d and 0.7 for a metal's p."}, "notes": ["Our DFT code projects the states on free atoms' orbitals, made orthogonal by Löwdin's method, and our own script averages over energy, so counts and shares are approximate.", "A shell's centre is the mean energy of the middle 80% of its filled states, over all its element's atoms, and its marks are the means around their 10% and 90% points. Its count includes its share of the bonds, so a formally empty shell has one too.", "What a shell has below the lowest energy that is counted, as in the 2s bands of N, O and F, is left out, so its count can be short.", "Energies are from the valence-band top, and states are counted down to −12 eV, or −17 for Cs 5p and Bi 6s. A shell may have gaps between its marks, so its centre is a mean and needn't be a level. Weight in a distant band can pull a mark far out, and the centre too.", "The shares of the highest filled and the lowest empty state are means over any states that are degenerate with them. Those within 0.3 eV can differ, since a flatter band nearby can outweigh that state.", "The rest of the states lies in shells that aren't named, such as most elements' outer s, or in no orbital, as between the atoms. Most metals' empty p shells aren't projected on, so their neighbours' counts and shares take in part of that weight.", "The empty d shell of Cs isn't projected on, so the other atoms' shares take in part of that weight.", "These states are calculated without spin–orbit coupling, which would split Bi 6p and Cs 5p.", "The remaining notes are on the crystal's structure and ground state.", "Without spin–orbit coupling, the gap in r²SCAN of a compound of Pb, Bi or Po can be far wider than the real one, as it is in PbTe and Bi₂Te₃.", "With spin–orbit coupling a gap in r²SCAN is usually too narrow, so it needn't be nearer the real one than the gap without."], "structure": {"cell": {"a": 4.571, "b": 17.946, "c": 6.974}, "sites": [["Cs", "4c", 0, 0.3232, 0.25], ["Bi", "4c", 0, 0.0874, 0.25], ["F", "4a", 0, 0, 0], ["F", "4c", 0, 0.599, 0.25], ["F", "8f", 0, 0.1749, 0.0361]], "relaxed_in": "r²SCAN", "starting_structure": "a calculated one from the Alexandria database"}, "values": {"filled_shells": {"Cs 5p": {"electrons_per_atom": 6.0, "centre_eV": -6.56, "lower_mark_eV": -6.7, "upper_mark_eV": -5.7}, "Bi 6s": {"electrons_per_atom": 1.8, "centre_eV": -7.88, "lower_mark_eV": -10.2, "upper_mark_eV": -1.0}, "Bi 6p": {"electrons_per_atom": 1.0, "centre_eV": -4.64, "lower_mark_eV": -5.7, "upper_mark_eV": -2.8}, "F 2p": {"electrons_per_atom": 5.7, "centre_eV": -3.35, "lower_mark_eV": -5.1, "upper_mark_eV": -2.5}}, "shares_within_0.3_eV_of_the_valence_band_top_percent": {"F 2p": 67, "Bi 6s": 30, "Bi 6p": 1, "the rest": 2}, "shares_within_0.3_eV_of_the_conduction_band_bottom_percent": {"Bi 6p": 80, "F 2p": 9, "the rest": 11}, "shares_of_the_highest_filled_state_percent": {"F 2p": 68, "Bi 6s": 31, "the rest": 1}, "shares_of_the_lowest_empty_state_percent": {"Bi 6p": 84, "F 2p": 6, "the rest": 10}}, "ground_state": {"method": "r²SCAN", "program": "our DFT code", "energy_above_hull_meV_per_atom": 43, "magnetic_order": "none"}, "notes_on_the_results": {"notes": ["The highest energy at which Cs 5p holds most of the states is −6.35 eV, and the next band begins 0.40 eV above that.", "The remaining notes are on the crystal's structure and ground state.", "The crystal lies 43 meV per atom above another structure of this formula, one built by analogy with a form of TlSbF₄, in space group P2_1/c."]}, "run_times": {"this_property": ["Our DFT code, r²SCAN single point with density of states (12 atoms, 144 k-points, 1,352-point k-mesh for the density of states): 17 s on 16 vCPUs (AMD EPYC)."]}}